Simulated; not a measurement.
{"formula": "BaMoF7", "space_group": "P2_1/c", "property": "electric field gradients and quadrupole couplings", "method": {"name": "r²SCAN+U (U = 2.7 eV on Mo)", "program": "dft", "known_error": "In our tests on 74 crystals, none a known magnet or with a U, 83 quadrupole couplings lay typically 10% from the measured ones, but small ones can be far off, and in four salts with nearly degenerate d orbitals Fe's Mössbauer splittings were mostly 1.6 to 3 times too large."}, "notes": ["The gradients are for atoms at rest. Vzz is the tensor's principal value of largest size. A coupling is the size of eQVzz/h, for the isotope's tabulated quadrupole moment Q (Stone, IAEA, INDC(NDS)-0833, 2021). A site's number counts its element's sites in the structure's order.", "The gradients are those of the magnetic state, whose order, uneven filling of the orbitals or slight distortion can give a site a gradient or an asymmetry that the structure's symmetry forbids. Where it makes a site's atoms differ, the largest is given. An NQR line leaves out the hyperfine field of that order, which would split it.", "The remaining notes are on the crystal's structure and ground state.", "The gap in r²SCAN+U may be too narrow, but a U on Mo or W can also open a gap in a crystal that is really a metal.", "r²SCAN+U can choose the wrong magnetic order, or give one to a crystal that really has none.", "A U can give moments to a compound with one d electron that really has none, as it does the metal SrVO₃, and VO₂, whose ions really pair."], "caution": "Some of these results are doubtful; see the notes after them.", "structure": {"cell": {"a": 5.437, "b": 9.92, "c": 10.207, "beta": 92.18}, "sites": [["Ba", "4e", 0.1938, 0.1719, 0.0075], ["Mo", "4e", 0.3323, 0.6038, 0.1848], ["F", "4e", 0.0525, 0.6943, 0.2411], ["F", "4e", 0.1134, 0.54, 0.6187], ["F", "4e", 0.179, 0.0552, 0.6254], ["F", "4e", 0.2702, 0.6971, 0.022], ["F", "4e", 0.3805, 0.0332, 0.3776], ["F", "4e", 0.3853, 0.5426, 0.3621], ["F", "4e", 0.4668, 0.2454, 0.7622]], "relaxed_in": "r²SCAN+U (U = 2.7 eV on Mo)", "starting_structure": "a calculated one from the Materials Project"}, "values": {"sites": {"Ba": {"Vzz_1e21_V_per_m2": -9.91, "asymmetry": 0.88, "Vzz_axis": "at 44° to its shortest bond (to F)", "isotope": "137Ba", "quadrupole_coupling_size_MHz": 56.5, "highest_NQR_line_MHz": 31.7}, "Mo": {"Vzz_1e21_V_per_m2": 14.5, "asymmetry": 0.36, "isotope": "95Mo", "quadrupole_coupling_size_MHz": 7.73, "highest_NQR_line_MHz": 2.27}, "F1": {"Vzz_1e21_V_per_m2": 5.75, "asymmetry": 0.39}, "F2": {"Vzz_1e21_V_per_m2": 1.23, "asymmetry": 0.39}, "F3": {"Vzz_1e21_V_per_m2": 7.64, "asymmetry": 0.53}, "F4": {"Vzz_1e21_V_per_m2": 8.43, "asymmetry": 0.46}, "F5": {"Vzz_1e21_V_per_m2": 5.58, "asymmetry": 0.23}, "F6": {"Vzz_1e21_V_per_m2": 8.44, "asymmetry": 0.61}, "F7": {"Vzz_1e21_V_per_m2": 7.47, "asymmetry": 0.37}}}, "ground_state": {"method": "r²SCAN+U", "program": "dft", "energy_above_hull_meV_per_atom": 81, "magnetic_order": "ferromagnetic", "kind_of_order_is_decided_in_this_method": false}, "notes_on_the_results": {"notes": ["Where the asymmetry is near 1, Vzz's sign and axis say little.", "The remaining notes are on the crystal's structure and ground state.", "The crystal lies 81 meV per atom above another structure of this formula, one built by analogy with a form of SrTaF₇, in space group P2_1/m.", "The magnetic order is undecided, since the lowest states are too close to rank with confidence.", "The electrons with a U may settle in several states, and this is the lowest that a search found in this cell."]}, "run_times": {"this_property": ["r²SCAN+U single point with electric field gradients (36 atoms, 72 k-points, spin-polarised): 63 s on 16 vCPUs (AMD EPYC)."]}}